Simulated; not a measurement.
{"material": "A free film of anatase (I4₁/amd) TiO2 with (001) faces, 6 layers of cations thick, in a 2×2 cell, at its crystal's own lattice, with 1 × (O replaced by 2 F) on each face of the cell", "series": ["A free film of anatase (I4₁/amd) TiO2 with (001) faces, 6 layers of cations thick, in a 2×2 cell, at its crystal's own lattice, with both faces ended alike. What changes is the ending.", "A free film of anatase (I4₁/amd) TiO2 with (001) faces, 6 layers of cations thick, in a 2×2 cell, at its crystal's own lattice, with n × (O replaced by 2 F) on each face of the cell. What changes is the number n."], "method": "Plane-wave PAW DFT in VASP 6.6.1, with static nuclei and a 600 eV cutoff, on a neutral periodic film of Ti24O46F4 with 14 Å of vacuum and a dipole correction. It was cut from the crystal's r²SCAN+rVV10 structure (indexed on a cell of 3.775, 3.775 and 9.530 Å at 90.0°, 90.0° and 90.0°), with a face of 7.549 × 7.549 Å at 90.0°. Energies are on a 1×2 k-mesh that is shifted off Γ. Levels are on a 2×2 one with Γ, which can miss a band's edge, and so are HSE06's energies, as differences from r²SCAN+rVV10's. One-shot HSE06 is HSE06's energy and levels on r²SCAN+rVV10's orbitals, without self-consistency. There is no vibrational energy, substrate or electrode. The learned potential PET-MAD, with an electrostatic term of ours, relaxed 429 arrangements of a face on 1 cut of the crystal, with the inside held, and then 48 whole films. With its steps, r²SCAN+rVV10 relaxed 3 structures, and this is the lowest that keeps the phase. The others ended +0.02 and +0.03 eV from it. No larger cell was searched, and no other phase unless the film fell into it. Its cations were cut only as they can be in the face's smallest cell. Every atom was free, with no symmetry. The other functionals' values are single points on that structure and on its crystal's. By our own marks, a film keeps its phase if at most a twentieth of its middle layers' bonds break, as few are new, and as vectors they lie within 0.35 Å of the crystal's on average. A bond that moves by over 1.2 Å counts as broken.", "known_errors": ["We have no measured energy for this sort of ending.", "The crystals' ionisation energies in HSE06, one-shot or self-consistent, against 9 from photoemission on oxides and GaN: 7% off on average (our mark is 10%), and 3 are too large in size; the changes between them are 71% off (mark 50%), and 24 of 27 go the right way. This missed our marks.", "A search with twice the effort, from another seed, found a lower form, by over 0.02 J/m², in 3 of 34 films with an ending or moved ions that keep their phase. The largest gain was 0.09 J/m², or 8% of their mean surface energy.", "The records give the forms so found, but a film with no such start may have missed as much.", "In PBEsol, Quantum ESPRESSO's energies for each area differ from VASP's by 1.1% on average, in 82 of our bare films.", "On average over the 83 of our bare TiO2 films that had both, one-shot HSE06 differs from self-consistent HSE06 by 1.2% in the energy for each area, -0.04 eV (-0.4%) in the ionisation energy and +0.40 eV (+10.1%) in the gap.", "All these functionals put the anatase, brookite and α-PbO₂-type crystals under rutile, but calorimetry has the first two 27 and 7 meV per cation over it (Ranade et al., 2002), so comparisons of TiO2's phases are biased against rutile."], "thickness_at_the_crystal's_density_nm": 1.43, "r²SCAN+rVV10_phase": "Of the 72 bonds that its middle has as cut, it has broken 0, and it has made 0 new. As vectors they lie 0.04 Å from the crystal's. The coordination there is 6.0. So it keeps its phase.", "energies": {"about": "The film's energy over that of its crystal and the gases, for the area of its two faces, so it's their mean. The cell takes up 4 HF and gives off 2 H2O, as free molecules at 0 K.", "surface_energy_J_per_m2": {"r²SCAN+rVV10": 0.704, "r²SCAN": 0.536, "PBEsol": 0.512, "LDA": 0.669, "one-shot HSE06": 0.477, "spread_as_percent_of_the_main_value": 32}, "the_compound's_usual_phase": "rutile (P4₂/mnm)", "the_film's_energy_over_that_phase's_crystal_and_the_gases_meV_per_cation": {"r²SCAN+rVV10": 204.5, "r²SCAN": 116.5, "PBEsol": 88.5, "LDA": 162.4, "one-shot HSE06": 50.8}, "its_own_crystal's_part_of_that_meV_per_cation": {"r²SCAN+rVV10": -4.3, "r²SCAN": -42.5, "PBEsol": -63.4, "LDA": -35.8, "one-shot HSE06": -90.5}, "coverage": "1.75 × (O replaced by 2 F) per nm²", "energy_of_the_change_from_the_bare_film_eV": {"for": "each (O replaced by 2 F)", "r²SCAN+rVV10": -2.33, "r²SCAN": -2.281, "PBEsol": -2.089, "LDA": -2.346, "one-shot HSE06": -2.163, "methods_agree_on_the_sign": "yes"}}, "r²SCAN+rVV10_stress": {"about": "The film's stress beyond its crystal's, as the mean of its two faces. It's positive where a face would shrink, and x is along the cell's first axis.", "surface_stress_N_per_m": {"xx": -0.95, "yy": 4.12, "xy": 0.0}}, "levels_eV": {"the_top's_vacuum_over_the_bottom's": {"r²SCAN+rVV10": 0.0, "r²SCAN": 0.0, "PBEsol": 0.0, "LDA": 0.0}, "about_the_edges": "Against the vacuum beside each face. The film's own edges are its last filled and first empty levels, wherever in the film they lie. The crystal's edges are those of the bulk, placed by the mean potential at the middle layers' cations, so they leave out surface states and confinement.", "the_film's_own_edges": {"r²SCAN+rVV10": {"top": {"ionisation_energy": 7.7, "electron_affinity": 5.39}, "bottom": {"ionisation_energy": 7.71, "electron_affinity": 5.39}, "gap": 2.32}, "one-shot HSE06": {"top": {"ionisation_energy": 8.41, "electron_affinity": 4.56}, "bottom": {"ionisation_energy": 8.41, "electron_affinity": 4.56}, "gap": 3.84}}, "the_crystal's_edges": {"r²SCAN+rVV10": {"top": {"ionisation_energy": 7.99, "electron_affinity": 5.44}, "bottom": {"ionisation_energy": 7.99, "electron_affinity": 5.45}, "gap": 2.55}, "one-shot HSE06": {"top": {"ionisation_energy": 8.68, "electron_affinity": 4.63}, "bottom": {"ionisation_energy": 8.68, "electron_affinity": 4.63}, "gap": 4.06}}, "change_in_the_crystal's_ionisation_energy_from_the_bare_film_as_the_faces'_mean": {"r²SCAN+rVV10": 0.77, "one-shot HSE06": 0.77, "methods_agree_on_the_sign": "yes"}}, "r²SCAN+rVV10_structure": {"about": "Coordinations are Hoppe's effective ones, with their weighted bond lengths. An anion's charge is Bader's, with its hydrogens'. A face's anions are those down to 1.2 Å under its outer layer of cations.", "space_group_within_0.05_A": "P2_1", "its_cut_leaves_two_like_faces": true, "the_crystal": {"coordination": 6.0, "bond_A": 1.945, "bader_charge_e": 2.36, "anions": ["16 O on 3 cations at 1.95 Å, -1.18 e"]}, "layers_of_cations_from_the_top": {"coordination": [4.5, 5.9, 6.0, 6.0, 5.9, 4.5], "bond_A": [1.877, 1.942, 1.945, 1.945, 1.942, 1.877], "bader_charge_e": [2.32, 2.36, 2.36, 2.36, 2.36, 2.32]}, "spacings_between_them_A": [2.344, 2.388, 2.381, 2.388, 2.344], "their_changes_from_the_crystal's_percent": [-1.6, 0.2, 0.0, 0.2, -1.6], "each_face's_anions_and_any_foreign_ones_inside": {"top": ["1 F on 1 cation at 1.77 Å, -0.61 e", "1 F on 2 cations at 2.07 Å, -0.73 e", "3 O on 2 cations at 1.91 Å, -1.09 e", "4 O on 3 cations at 1.95 Å, -1.19 e"], "bottom": ["1 F on 1 cation at 1.77 Å, -0.61 e", "1 F on 2 cations at 2.07 Å, -0.73 e", "3 O on 2 cations at 1.91 Å, -1.09 e", "4 O on 3 cations at 1.95 Å, -1.19 e"]}, "cell_A": [[7.549, 0.0, 0.0], [0.0, 7.549, 0.0], [0.0, 0.0, 29.8]], "fractional_positions": {"F": "0.2487 0.4964 0.7648; 0.2484 0.2400 0.7113; 0.4984 0.7400 0.2887; 0.4980 0.9964 0.2352", "O": "0.7486 0.2631 0.7159; 0.7485 0.7730 0.7154; 0.2487 0.7760 0.7124; 0.4942 0.5123 0.6885; 0.0030 0.5125 0.6884; 0.9989 0.0163 0.6840; 0.4983 0.0166 0.6839; 0.7486 0.4875 0.6358; 0.2486 0.5023 0.6345; 0.7486 0.9919 0.6320; 0.2486 0.9920 0.6301; 0.5018 0.7483 0.6065; 0.9954 0.7482 0.6065; 0.0009 0.2510 0.6064; 0.4963 0.2510 0.6063; 0.4969 0.5001 0.5539; 0.0003 0.5001 0.5538; 0.9957 0.0003 0.5529; 0.5016 0.0003 0.5528; 0.2487 0.7522 0.5268; 0.7487 0.7485 0.5265; 0.7486 0.2519 0.5265; 0.2487 0.2482 0.5264; 0.4986 0.7482 0.4736; 0.9987 0.7519 0.4735; 0.9986 0.2485 0.4735; 0.4986 0.2523 0.4732; 0.2456 0.5003 0.4472; 0.7517 0.5003 0.4471; 0.7469 0.0001 0.4462; 0.2503 0.0001 0.4461; 0.2507 0.7510 0.3937; 0.7462 0.7510 0.3936; 0.7516 0.2482 0.3935; 0.2453 0.2483 0.3935; 0.4985 0.4920 0.3700; 0.9985 0.4919 0.3680; 0.4984 0.0023 0.3655; 0.9984 0.9876 0.3642; 0.2487 0.5165 0.3161; 0.7482 0.5164 0.3160; 0.7440 0.0125 0.3116; 0.2528 0.0124 0.3115; 0.4983 0.2761 0.2876; 0.9985 0.2730 0.2846; 0.9983 0.7631 0.2841", "Ti": "0.2486 0.5373 0.7065; 0.7486 0.4856 0.6990; 0.7486 0.9918 0.6973; 0.2487 0.0017 0.6922; 0.4921 0.5014 0.6222; 0.0050 0.5014 0.6222; 0.9941 0.0017 0.6180; 0.5031 0.0018 0.6180; 0.4989 0.7469 0.5401; 0.9984 0.7471 0.5401; 0.9988 0.2532 0.5399; 0.4986 0.2535 0.5398; 0.2488 0.7535 0.4602; 0.7486 0.7532 0.4601; 0.7489 0.2471 0.4600; 0.2484 0.2469 0.4599; 0.2439 0.5018 0.3820; 0.7530 0.5017 0.3820; 0.7419 0.0014 0.3778; 0.2548 0.0014 0.3778; 0.4985 0.5018 0.3078; 0.9985 0.4918 0.3027; 0.9984 0.9856 0.3010; 0.4983 0.0374 0.2935"}}, "run_times": ["a crystal's r²SCAN+rVV10 relaxation in VASP, with steps from PET-MAD, 2 runs (6 atoms): 218 to 370 s each on 8 vCPUs (AMD EPYC, Intel Xeon).", "a search of the faces with the learned potential PET-MAD, 5 runs (18 to 74 atoms): 114 to 360 s each on 16 vCPUs (AMD EPYC, Intel Xeon).", "a film's r²SCAN+rVV10 relaxation in VASP, with steps from PET-MAD (18 atoms): 314 s on 8 vCPUs (AMD EPYC).", "a film's r²SCAN+rVV10 relaxation in VASP, with steps from PET-MAD, 3 runs (74 atoms): 1,196 to 1,656 s each on 16 vCPUs (AMD EPYC, Intel Xeon).", "relaxations with the learned potential PET-MAD (74 atoms): 25 s on 8 vCPUs (Intel Xeon).", "a film's single points in VASP, in r²SCAN+rVV10, r²SCAN, PBEsol and the LDA, with Bader's charges by critic2 (74 atoms): 2,547 s on 16 vCPUs (AMD EPYC).", "a film's one-shot HSE06 single point in VASP, after one in r²SCAN+rVV10 (74 atoms): 1,912 s on 32 vCPUs (AMD EPYC).", "a crystal's single points in VASP, in r²SCAN+rVV10, r²SCAN, PBEsol and the LDA, with Bader's charges by critic2, 4 runs (6 to 24 atoms): 78 to 479 s each on 8 vCPUs (AMD EPYC).", "a crystal's one-shot HSE06 single point in VASP, after one in r²SCAN+rVV10 (24 atoms): 343 s on 16 vCPUs (AMD EPYC).", "a crystal's one-shot HSE06 single point in VASP, after one in r²SCAN+rVV10, 3 runs (6 atoms): 133 to 351 s each on 8 vCPUs (AMD EPYC).", "a film's single points in VASP, in r²SCAN+rVV10, r²SCAN, PBEsol and the LDA, with Bader's charges by critic2 (18 atoms): 399 s on 8 vCPUs (AMD EPYC).", "a film's one-shot HSE06 single point in VASP, after one in r²SCAN+rVV10 (18 atoms): 326 s on 16 vCPUs (AMD EPYC).", "a film's HSE06 single point in VASP, after one in r²SCAN+rVV10 (18 atoms): 4,119 s on 32 vCPUs (AMD EPYC).", "a crystal's HSE06 single point in VASP, after one in r²SCAN+rVV10 (6 atoms): 1,873 s on 16 vCPUs (AMD EPYC).", "a molecule's r²SCAN+rVV10 relaxation in VASP, and its single points in the other functionals, 2 runs (2 to 3 atoms): 457 to 496 s each on 16 vCPUs (AMD EPYC)."]}